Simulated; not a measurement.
{"formula": "NiFe5(PO4)6", "space_group": "P1", "property": "electric field gradients and quadrupole couplings", "method": {"name": "r²SCAN+U (U = 2.4 eV on Ni and 2.5 eV on Fe)", "program": "our DFT code", "known_error": "In our tests on 74 crystals, none a known magnet or with a U, 83 quadrupole couplings lay typically 10% from the measured ones, but small ones can be far off, and in four salts with nearly degenerate d orbitals Fe's Mössbauer splittings were mostly 1.6 to 3 times too large."}, "notes": ["The gradients are for atoms at rest. Vzz is the tensor's principal value of largest size. A coupling is the size of eQVzz/h, for the isotope's tabulated quadrupole moment Q (Stone, IAEA, INDC(NDS)-0833, 2021). A site's number counts its element's sites in the structure's order.", "The gradient at Ni is less sure than the known error says. In our repeats of gradients over 0.3 × 10²¹ V/m² that passed our other checks, our DFT code's and VASP's sizes differed by over a quarter at 17 of 48 sites of Ni and 12 of 44 of Ir, against 4% of all others.", "The gradients are those of the magnetic state, whose order, uneven filling of the orbitals or slight distortion can give a site a gradient or an asymmetry that the structure's symmetry forbids. Where it makes a site's atoms differ, the largest is given. An NQR line leaves out the hyperfine field of that order, which would split it.", "The remaining notes are on the crystal's structure and ground state.", "A non-collinear magnetic order, of which none was calculated, may be lower.", "In our tests on oxides, the gap in r²SCAN with a U missed measured ones by 0.5 eV on average, and was about as often too wide as too narrow.", "r²SCAN+U can choose the wrong magnetic order, or give one to a crystal that really has none.", "With a U, an order of the d orbitals can distort a crystal far more than it really does."], "caution": "Some of these results are doubtful; see the notes after them.", "structure": {"cell": {"a": 8.306, "b": 8.315, "c": 8.346, "alpha": 61.71, "beta": 62.09, "gamma": 62.06}, "sites": [["Ni", "1a", 0, 0, 0], ["Fe", "1a", 0.2096, 0.2013, 0.217], ["Fe", "1a", 0.3586, 0.3512, 0.3573], ["Fe", "1a", 0.5028, 0.4999, 0.505], ["Fe", "1a", 0.7107, 0.7057, 0.7131], ["Fe", "1a", 0.8544, 0.8556, 0.8615], ["P", "1a", 0.1051, 0.3991, 0.8108], ["P", "1a", 0.3051, 0.897, 0.6111], ["P", "1a", 0.4038, 0.8062, 0.1086], ["P", "1a", 0.606, 0.3046, 0.9103], ["P", "1a", 0.8078, 0.1017, 0.4058], ["P", "1a", 0.906, 0.6037, 0.3116], ["O", "1a", 0.0271, 0.2478, 0.8428], ["O", "1a", 0.1021, 0.9155, 0.763], ["O", "1a", 0.1074, 0.4466, 0.2993], ["O", "1a", 0.1793, 0.3435, 0.9696], ["O", "1a", 0.2487, 0.8561, 0.0325], ["O", "1a", 0.2622, 0.4074, 0.6114], ["O", "1a", 0.2977, 0.1001, 0.4561], ["O", "1a", 0.3417, 0.7454, 0.5358], ["O", "1a", 0.369, 0.9575, 0.1836], ["O", "1a", 0.4148, 0.602, 0.2646], ["O", "1a", 0.4502, 0.2931, 0.1111], ["O", "1a", 0.4629, 0.8442, 0.6868], ["O", "1a", 0.5276, 0.3591, 0.7544], ["O", "1a", 0.6041, 0.2584, 0.4229], ["O", "1a", 0.6088, 0.788, 0.9562], ["O", "1a", 0.689, 0.4531, 0.8702], ["O", "1a", 0.7485, 0.5305, 0.3563], ["O", "1a", 0.7558, 0.1009, 0.9226], ["O", "1a", 0.792, 0.9474, 0.6108], ["O", "1a", 0.8486, 0.0336, 0.2495], ["O", "1a", 0.8643, 0.6766, 0.4667], ["O", "1a", 0.9204, 0.7574, 0.109], ["O", "1a", 0.9545, 0.602, 0.7978], ["O", "1a", 0.9623, 0.1756, 0.3678]], "relaxed_in": "r²SCAN+U (U = 2.4 eV on Ni and 2.5 eV on Fe)", "starting_structure": "a calculated one from the Materials Project"}, "values": {"sites": {"Ni": {"Vzz_1e21_V_per_m2": -7.2, "asymmetry": 0.33, "isotope": "61Ni", "quadrupole_coupling_size_MHz": 28.2, "highest_NQR_line_MHz": 14.4}, "Fe1": {"Vzz_1e21_V_per_m2": 2.59, "asymmetry": 0.55}, "Fe2": {"Vzz_1e21_V_per_m2": -2.41, "asymmetry": 0.28}, "Fe3": {"Vzz_1e21_V_per_m2": 2.6, "asymmetry": 0.37}, "Fe4": {"Vzz_1e21_V_per_m2": 2.38, "asymmetry": 0.13}, "Fe5": {"Vzz_1e21_V_per_m2": -2.77, "asymmetry": 0.34}, "P1": {"Vzz_1e21_V_per_m2": 1.77, "asymmetry": 0.54}, "P2": {"Vzz_1e21_V_per_m2": 1.95, "asymmetry": 0.31}, "P3": {"Vzz_1e21_V_per_m2": 2.34, "asymmetry": 0.74}, "P4": {"Vzz_1e21_V_per_m2": 1.77, "asymmetry": 0.4}, "P5": {"Vzz_1e21_V_per_m2": 2.49, "asymmetry": 0.86}, "P6": {"Vzz_1e21_V_per_m2": 1.86, "asymmetry": 0.45}, "O1": {"Vzz_1e21_V_per_m2": -9.01, "asymmetry": 0.7, "Vzz_axis": "at 78° to its shortest bond (to P)", "isotope": "17O", "quadrupole_coupling_size_MHz": 5.58, "highest_NQR_line_MHz": 1.55}, "O2": {"Vzz_1e21_V_per_m2": 10.0, "asymmetry": 0.7, "Vzz_axis": "towards a neighbouring P", "isotope": "17O", "quadrupole_coupling_size_MHz": 6.19, "highest_NQR_line_MHz": 1.72}, "O3": {"Vzz_1e21_V_per_m2": 10.0, "asymmetry": 0.68, "Vzz_axis": "towards a neighbouring P", "isotope": "17O", "quadrupole_coupling_size_MHz": 6.19, "highest_NQR_line_MHz": 1.73}, "O4": {"Vzz_1e21_V_per_m2": 10.3, "asymmetry": 0.05, "Vzz_axis": "towards a neighbouring P", "isotope": "17O", "quadrupole_coupling_size_MHz": 6.35, "highest_NQR_line_MHz": 1.9}, "O5": {"Vzz_1e21_V_per_m2": 10.1, "asymmetry": 0.3, "Vzz_axis": "at 12° to its shortest bond (to P)", "isotope": "17O", "quadrupole_coupling_size_MHz": 6.26, "highest_NQR_line_MHz": 1.85}, "O6": {"Vzz_1e21_V_per_m2": 9.48, "asymmetry": 0.77, "Vzz_axis": "towards a neighbouring P", "isotope": "17O", "quadrupole_coupling_size_MHz": 5.87, "highest_NQR_line_MHz": 1.61}, "O7": {"Vzz_1e21_V_per_m2": 10.1, "asymmetry": 0.7, "Vzz_axis": "towards a neighbouring P", "isotope": "17O", "quadrupole_coupling_size_MHz": 6.25, "highest_NQR_line_MHz": 1.74}, "O8": {"Vzz_1e21_V_per_m2": 10.2, "asymmetry": 0.13, "Vzz_axis": "at 13° to its shortest bond (to P)", "isotope": "17O", "quadrupole_coupling_size_MHz": 6.31, "highest_NQR_line_MHz": 1.89}, "O9": {"Vzz_1e21_V_per_m2": 10.0, "asymmetry": 0.16, "Vzz_axis": "at 12° to its shortest bond (to P)", "isotope": "17O", "quadrupole_coupling_size_MHz": 6.19, "highest_NQR_line_MHz": 1.85}, "O10": {"Vzz_1e21_V_per_m2": 9.85, "asymmetry": 0.76, "Vzz_axis": "towards a neighbouring P", "isotope": "17O", "quadrupole_coupling_size_MHz": 6.1, "highest_NQR_line_MHz": 1.68}, "O11": {"Vzz_1e21_V_per_m2": 10.0, "asymmetry": 0.65, "Vzz_axis": "towards a neighbouring P", "isotope": "17O", "quadrupole_coupling_size_MHz": 6.19, "highest_NQR_line_MHz": 1.74}, "O12": {"Vzz_1e21_V_per_m2": 10.4, "asymmetry": 0.09, "Vzz_axis": "towards a neighbouring P", "isotope": "17O", "quadrupole_coupling_size_MHz": 6.45, "highest_NQR_line_MHz": 1.93}, "O13": {"Vzz_1e21_V_per_m2": 10.4, "asymmetry": 0.1, "Vzz_axis": "towards a neighbouring P", "isotope": "17O", "quadrupole_coupling_size_MHz": 6.41, "highest_NQR_line_MHz": 1.92}, "O14": {"Vzz_1e21_V_per_m2": 9.79, "asymmetry": 0.76, "Vzz_axis": "towards a neighbouring P", "isotope": "17O", "quadrupole_coupling_size_MHz": 6.06, "highest_NQR_line_MHz": 1.67}, "O15": {"Vzz_1e21_V_per_m2": 10.0, "asymmetry": 0.67, "Vzz_axis": "towards a neighbouring P", "isotope": "17O", "quadrupole_coupling_size_MHz": 6.2, "highest_NQR_line_MHz": 1.73}, "O16": {"Vzz_1e21_V_per_m2": 9.52, "asymmetry": 0.32, "Vzz_axis": "at 14° to its shortest bond (to P)", "isotope": "17O", "quadrupole_coupling_size_MHz": 5.89, "highest_NQR_line_MHz": 1.73}, "O17": {"Vzz_1e21_V_per_m2": 10.4, "asymmetry": 0.11, "Vzz_axis": "at 12° to its shortest bond (to P)", "isotope": "17O", "quadrupole_coupling_size_MHz": 6.41, "highest_NQR_line_MHz": 1.92}, "O18": {"Vzz_1e21_V_per_m2": 10.1, "asymmetry": 0.69, "Vzz_axis": "towards a neighbouring P", "isotope": "17O", "quadrupole_coupling_size_MHz": 6.24, "highest_NQR_line_MHz": 1.74}, "O19": {"Vzz_1e21_V_per_m2": 10.0, "asymmetry": 0.74, "Vzz_axis": "towards a neighbouring P", "isotope": "17O", "quadrupole_coupling_size_MHz": 6.22, "highest_NQR_line_MHz": 1.72}, "O20": {"Vzz_1e21_V_per_m2": 10.4, "asymmetry": 0.28, "Vzz_axis": "at 12° to its shortest bond (to P)", "isotope": "17O", "quadrupole_coupling_size_MHz": 6.44, "highest_NQR_line_MHz": 1.9}, "O21": {"Vzz_1e21_V_per_m2": 10.2, "asymmetry": 0.1, "Vzz_axis": "at 13° to its shortest bond (to P)", "isotope": "17O", "quadrupole_coupling_size_MHz": 6.29, "highest_NQR_line_MHz": 1.88}, "O22": {"Vzz_1e21_V_per_m2": 9.81, "asymmetry": 0.72, "Vzz_axis": "towards a neighbouring P", "isotope": "17O", "quadrupole_coupling_size_MHz": 6.07, "highest_NQR_line_MHz": 1.68}, "O23": {"Vzz_1e21_V_per_m2": 9.94, "asymmetry": 0.71, "Vzz_axis": "towards a neighbouring P", "isotope": "17O", "quadrupole_coupling_size_MHz": 6.15, "highest_NQR_line_MHz": 1.71}, "O24": {"Vzz_1e21_V_per_m2": 9.96, "asymmetry": 0.15, "Vzz_axis": "at 12° to its shortest bond (to P)", "isotope": "17O", "quadrupole_coupling_size_MHz": 6.16, "highest_NQR_line_MHz": 1.84}}}, "ground_state": {"method": "r²SCAN+U", "program": "our DFT code", "energy_above_hull_meV_per_atom": 71, "magnetic_order": "antiferromagnetic", "kind_of_order_is_decided_in_this_method": false}, "notes_on_the_results": {"notes": ["By Löwdin's projections, O12's p orbital along the axis of Vzz holds 1.57 electrons, and the two across it 1.80 each on average; O13's p orbital along the axis of Vzz holds 1.57 electrons, and the two across it 1.80 each on average; O20's p orbital along the axis of Vzz holds 1.57 electrons, and the two across it 1.79 each on average. These counts move charge from anions to cations, so they compare only between sites with like neighbours, and to about 0.03 electron. In our tests such counts followed large changes of a gradient, but not always those of about 10%.", "Where the asymmetry is near 1, Vzz's sign and axis say little.", "The remaining notes are on the crystal's structure and ground state.", "The crystal's relaxation began in space group R3 with 36 atoms in the primitive cell, and didn't keep that symmetry.", "The magnetic order is undecided, since the runs disagree on how the lowest states rank.", "Against the structure on which the magnetic orders were first compared, the lowest one's relaxation shifts atoms by up to 0.13 Å.", "The electrons with a U may settle in several states, and this is the lowest that a search found in this cell."]}, "run_times": {"this_property": ["Our DFT code, r²SCAN+U single point with electric field gradients (72 atoms, 60 k-points, spin-polarised): 8.4 min on 16 vCPUs (AMD EPYC).", "Our DFT code, r²SCAN+U single point (72 atoms, 60 k-points, spin-polarised): 9.7 min on 16 vCPUs (AMD EPYC).", "Together these used 4.8 vCPU-hours."]}}